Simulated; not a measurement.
{"formula": "YAgSn2Se4", "space_group": "P2/m", "property": "lattice thermal conductivity", "of": {"temperature_K": 300}, "method": {"name": "harmonic phonons by finite displacements in r²SCAN+rVV10", "program": "Our DFT code for the forces and phonopy 4.13 for the interpolation, with our own scripts for the force constants and sums", "known_error": "In our tests of r²SCAN, 11 of 136 crystals with a measured structure had an imaginary mode, and in 7 crystals whose lowest mode was at 20i to 73i cm⁻¹, VASP's lay within 9 cm⁻¹ of it."}, "notes": ["The values leave out spin–orbit coupling.", "The remaining notes are on the crystal's structure and ground state.", "r²SCAN+rVV10 puts Cu's and Ag's filled d levels too high, so such a compound's gap is typically 0.6 to 1.1 eV too narrow, and can close."], "caution": "Some of these results are doubtful; see the notes after them.", "values": {"conductivity_W_per_m_K": null}, "structure": {"cell": {"a": 7.089, "b": 4.146, "c": 7.337, "beta": 109.34}, "sites": [["Ag", "1a", 0, 0, 0], ["Y", "1e", 0.5, 0.5, 0], ["Sn", "1f", 0, 0.5, 0.5], ["Sn", "1g", 0.5, 0, 0.5], ["Se", "2m", 0.259, 0, 0.7625], ["Se", "2n", 0.2474, 0.5, 0.2353]], "relaxed_in": "r²SCAN+rVV10", "starting_structure": "a calculated one from the Alexandria database"}, "ground_state": {"method": "r²SCAN+rVV10", "program": "our DFT code", "energy_above_hull_meV_per_atom": 87, "magnetic_order": "none"}, "notes_on_the_results": {"notes": ["No conductivity was calculated, since the Boltzmann equation needs every phonon to be real.", "There are imaginary modes at 1 of the 8 wavevectors that were calculated. The lowest calculated mode is 12i cm⁻¹ at Γ. It has 61% of its kinetic energy on Sn, 19% on Se and 11% on Ag. Sn moves furthest. So the crystal would probably distort at 0 K, unless zero-point motion prevents it. Heat can make such a structure stable, which harmonic phonons can't show."]}, "run_times": {"this_property": ["Our DFT code, r²SCAN+rVV10 single point, 78 runs: from 11 s (8 atoms, 256 k-points) to 74 s (16 atoms, 128 k-points) on 16 vCPUs, summing to 46 min.", "Our DFT code, r²SCAN DFPT permittivity and Born charges with their ground state (8 atoms, 200 k-points, further k-points of its own for the field's response): 1.9 min on 16 vCPUs (Intel Xeon).", "phonopy, phonon spectrum and thermal properties from given force constants (8 atoms): 2 s on 4 vCPUs (AMD EPYC).", "phonopy, phonon density of states from given force constants (8 atoms): 1 s on 4 vCPUs (AMD EPYC).", "Together these used 13 vCPU-hours."]}}